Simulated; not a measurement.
{"formula": "K2LaAcS4", "space_group": "P2/m", "property": "relaxed structure and formation energy", "method": {"name": "r²SCAN+rVV10", "program": "dft", "known_error": "On compounds with a large volume per atom in our tests, it missed measured formation enthalpies by 0.06 eV per atom and volumes by 1.7% on average."}, "notes": ["A learned potential took the relaxation's first steps, and DFT finished it. No distortion of lower symmetry was looked for, except any that an order of spins or orbitals brings, so the crystal may be unstable against one.", "The values with spin–orbit coupling rest on a further run, with no atom moved. All the others leave it out.", "The hull is built from a list of measured and predicted phases of these elements, in the same method. Most of those were relaxed by a learned potential and then loosely by DFT, which in a few left the potential's cell as it was.", "A label such as K1 counts that element's sites, in the structure's order.", "The formation energy is relative to bcc K, double hcp La, fcc Ac and orthorhombic S₈.", "Our list of phases has no other structure of this formula, so none was compared.", "Actinium has no stable isotope, so this crystal is radioactive.", "The gap in r²SCAN+rVV10 is typically 20 to 30% too narrow, by our tests."], "values": {"formation_energy_eV_per_atom": -2.195, "energy_above_hull_meV_per_atom": 4, "cohesive_energy_eV_per_atom": 4.97, "band_gap_eV": 3.02, "gap_is_direct": false, "least_direct_gap_eV": 3.05, "density_g_per_cm3": 4.0, "volume_Å3_per_atom": 29.68, "magnetic_order": "none", "formation_energy_with_spin_orbit_eV_per_atom": -2.194, "band_gap_with_spin_orbit_eV": 2.96, "least_direct_gap_with_spin_orbit_eV": 2.98, "dimensions_of_bonding": 3, "is_polar": false, "nearest_neighbours_Å": {"La–S": 2.92, "Ac–S": 2.98, "K–S": 3.22}, "neighbours": {"K1": "6 S at 3.22 Å [KS₆ octahedron, angles 83 to 97°]", "K2": "6 S at 3.28 Å [KS₆ octahedron, angles 83 to 97°]", "La": "6 S (2 at 2.92 and 4 at 2.93 Å) [LaS₆ octahedron, angles 84 to 96°]", "Ac": "6 S (4 at 2.98 and 2 at 2.99 Å) [AcS₆ octahedron, angles 84 to 96°]", "S1": "2 La at 2.93 Å, 1 Ac at 2.99 Å and 3 K (1 at 3.22 and 2 at 3.28 Å)", "S2": "1 La at 2.92 Å, 2 Ac at 2.98 Å and 3 K (2 at 3.22 and 1 at 3.28 Å)"}, "lowest_mixture_of_other_formulas": [{"formula": "KAcS2", "space_group": "R-3m", "share_of_atoms": 0.5, "formation_energy_eV_per_atom": -2.193, "structure_is_by_analogy": true}, {"formula": "KLaS2", "space_group": "R-3m", "share_of_atoms": 0.5, "formation_energy_eV_per_atom": -2.205, "structure_is_from": "the Materials Project"}], "energy_above_that_mixture_meV_per_atom": 4}, "structure": {"cell": {"a": 7.521, "b": 4.341, "c": 7.693, "beta": 109.01}, "sites": [["K", "1a", 0, 0, 0], ["K", "1e", 0.5, 0.5, 0], ["La", "1f", 0, 0.5, 0.5], ["Ac", "1g", 0.5, 0, 0.5], ["S", "2m", 0.2313, 0, 0.7131], ["S", "2n", 0.2542, 0.5, 0.2831]], "relaxed_in": "r²SCAN+rVV10", "before_relaxation": {"source": "a calculated one from the Alexandria database", "space_group": "P2/m", "cell": {"a": 7.563, "b": 4.366, "c": 7.807, "beta": 108.81}, "sites": [["K", "1a", 0, 0, 0], ["K", "1e", 0.5, 0.5, 0], ["La", "1f", 0, 0.5, 0.5], ["Ac", "1g", 0.5, 0, 0.5], ["S", "2m", 0.2298, 0, 0.7087], ["S", "2n", 0.2558, 0.5, 0.2876]]}}, "notes_on_the_results": {"notes": ["Through its 6 S, La shares edges with 2 La and 4 Ac. Through its 6 S, Ac shares edges with 4 La and 2 Ac. That count leaves out K.", "No moments survive from a start with parallel spins.", "The band gap is indirect, from Γ to the zone-boundary point k = (0.5, 0.5, −0.5). The least direct gap lies at Γ. Here k is in the reciprocal axes of the conventional cell."]}, "run_times": {"relaxation_and_ground_state": ["The learned potential PET-MAD, first guess at the structure, which DFT may not use (8 atoms): 14 s on 4 vCPUs (AMD EPYC).", "r²SCAN+rVV10 single point, 3 runs (8 atoms): from 14 s (32 k-points) to 31 s (36 k-points, spin-polarised) on 4 vCPUs (Intel Xeon), summing to 71 s.", "r²SCAN+rVV10 relaxation (8 atoms, 36 k-points, 5 steps): 77 s on 4 vCPUs (Intel Xeon).", "r²SCAN+rVV10 single point with band energies (8 atoms, 48 k-points, bands at 108 k-points): 14 s on 16 vCPUs (AMD EPYC).", "r²SCAN+rVV10 single point with band energies (8 atoms, 48 k-points, bands at 20 k-points): 17 s on 4 vCPUs (Intel Xeon).", "r²SCAN+rVV10+SOC single point with band energies (8 atoms, 32 k-points, bands at 13 k-points): 27 s on 16 vCPUs (Intel Xeon).", "Together these used 23 vCPU-minutes."]}}